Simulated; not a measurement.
{"formula": "BaSrIn2", "space_group": "P4/mmm", "property": "optical response and colour of a metal", "method": {"name": "r²SCAN", "program": "dft", "known_error": "In our tests on 21 metals, its reflectance near 633 nm missed the measured one by 4 percentage points in the median, but by 19 to 28 in copper, TiN and AuAl₂, and in an earlier test by 38 in VN."}, "notes": ["The spectrum is that of independent particles, without local fields or spin–orbit coupling. The free electrons' damping isn't calculated, but taken as 0.1 eV. The transitions between bands are smeared by 0.1 eV, and their lifetimes, which would smooth peaks and dips, are left out.", "A reflectance is a flat surface's at normal incidence, and the colour is that of its mirror reflection in daylight. They and ε are means over polarisations. The film is free-standing and has that mean ε, and the sunlight is AM1.5G. The sphere is far smaller than the wavelength, and a value for a range is a mean over photon energy. The dip is the lowest clear local minimum from 390 to 750 nm, and its place is only rough.", "The lowest plasmon is taken as the first energy at which ε₁ rises through zero with an ε₂ under 2, or under 5 if that zero is sharp. The strongest peak of energy loss can lie far higher. Over 8 eV ε₁ often grazes zero, so the plasmon can be many eV wide, and another zero could have counted. Its energy hasn't been tested against measurement."], "caution": "The crystal's structure or ground state is in some doubt; see the notes after the results.", "values": {"unscreened_plasma_energy_of_free_electrons_eV": 4.53, "least_unscreened_plasma_energy_over_polarisations_eV": 3.21, "polarisation_of_plasmon_and_onset": "across c", "lowest_plasmon_eV": 9.57, "interband_onset_eV": null, "reflectance_percent": {"450 nm": 58, "550 nm": 59, "633 nm": 55, "650 nm": 56}, "permittivity_at_633_nm": {"ε1": -4.6, "ε2": 14}, "dip_in_reflectance": {"wavelength_nm": 630, "reflectance_percent": 55}, "interband_ε2": {"0.5 eV": 28, "0.75 eV": 27, "1 eV": 22, "1.25 eV": 20, "1.5 eV": 17, "2 eV": 14, "3 eV": 5.7, "5 eV": 3.6}, "plasmonic_quality_−ε1/ε2_at_633_nm": 0.33, "colour_CIELAB": {"L*": 81, "a*": -3, "b*": 0, "C*": 3}, "sunlight_absorbed_by_an_opaque_piece_percent": 38, "daylight_through_a_10_nm_film_percent": 32, "width_of_hyperbolic_range_eV": 0.0, "absorption_of_a_small_sphere_in_water_um2_per_um3": {"400 to 700 nm": 29, "700 to 1350 nm": 7.5}, "mean_interband_ε2_from_800_to_2500_nm": 22}, "structure": {"cell": {"a": 4.179, "c": 8.251}, "sites": [["Ba", "1a", 0, 0, 0], ["Sr", "1b", 0, 0, 0.5], ["In", "2h", 0.5, 0.5, 0.2813]], "relaxed_in": "r²SCAN", "starting_structure": "a calculated one from the Alexandria database"}, "ground_state": {"method": "r²SCAN", "program": "dft", "energy_above_hull_meV_per_atom": 29, "magnetic_order": "none"}, "notes_on_the_results": {"notes": ["The free electrons' plasma energy is 4.53 eV (5.1 across c and 3.2 along c). The plasmon is given for light polarised across c, where the crystal conducts best. That polarisation's ε₁ first rises through zero at 3.89 eV, but with an ε₂ of 4.2 that is too damped to count as a plasmon. With such a loss a zero counts only if its width is under a fifth of its energy, and this one's width is 3.61 eV. The lowest zero that is sharp, or has little loss, is the plasmon at 9.57 eV.", "Up to 8 eV, the mean ε₂ of the transitions between bands has local peaks of 5.3 at 4.1 eV and 2.3 at 7.1 eV. For light polarised across c, the ε₂ of the transitions between bands is already over 1 at 0.3 eV, the lowest energy that is looked at, so no onset is given. A clear window, in which it stays under 1 just above the plasmon, is looked for only where the plasmon lies under 5 eV.", "At 633 nm, depending on the polarisation, it reflects 56% across c and 53% along c, a contrast of 3 points.", "Between 0.5 and 5 eV, a small sphere of it in water absorbs with its most prominent peak at 3.36 eV, where its cross-section for each volume is 85 μm² per μm³ and ε is −2.5 + 3.5i for the polarisation that absorbs most. By 5 eV that cross-section has risen further, to 127. The sphere's plasmon needs ε₁ near −3.5 and a small ε₂.", "From 0.50 eV to 0.84 eV, ε₁ is negative for one polarisation and positive for another, and that is the widest of several such stretches. But to count as hyperbolic it has to be larger in size than ε₂ in both, and no such range is 0.05 eV wide. Within that stretch it comes nearest at 0.61 eV, where ε is −65 + 30i across c and 18 + 42i along c.", "The remaining notes are on the crystal's structure and ground state.", "Learned potentials relaxed some other structures of this formula and put them higher, and DFT didn't calculate them, so one may still be lower."]}, "run_times": {"this_property": ["r²SCAN single point with independent-particle optics (4 atoms, 432 k-points, 74 bands, k·p interpolation between the k-points): 41 s on 4 vCPUs (AMD EPYC)."]}}